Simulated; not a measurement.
{"formula": "TcCl2F5", "space_group": "P-1", "property": "refractive index and optical absorption", "method": {"name": "r²SCAN+rVV10 by independent particles, moved to HSE06's gap, without excitons, local fields, phonons or spin–orbit coupling", "program": "dft", "known_error": "We have no test on magnets, and in our tests on 54 other crystals with direct gaps over 1.2 eV, it missed the refractive index measured below the gap by 3% on average."}, "notes": ["The onsets share the error of HSE06's gap. In our one test on a magnet of a 4d or 5d metal HSE06's gap was about 2 eV wider than the measured one, and in 44 magnetic insulators of 3d metals it missed by 0.7 eV on average.", "The remaining notes are on the crystal's structure and ground state.", "Without a U, the gap in r²SCAN+rVV10 of a compound with moments on an open d shell can be several times too narrow.", "r²SCAN+rVV10 can choose the wrong magnetic order, or give one to a crystal that really has none."], "caution": "Some of these results are doubtful; see the notes after them.", "values": {"refractive_index_at_long_wavelengths": 2.18, "electronic_permittivity": 4.73, "refractive_index_at_589_nm": 1.98, "refractive_index_at_589_nm_by_polarisation": {"at 16° from a": 1.73, "at 9° from b": 1.93, "at 29° from c": 2.24}, "birefringence_at_long_wavelengths": 0.841, "birefringence_at_589_nm": 0.509, "abbe_number": null, "onset_of_direct_absorption_at_1_per_μm_eV": 1.01, "onset_above_band_gap_eV": 0.01, "onset_of_direct_absorption_at_10_per_μm_eV": 1.06, "direct_absorption_at_589_nm_per_μm": 4.3, "efficiency_of_an_ideal_solar_cell_0.5_μm_thick_by_direct_absorption_percent": 18.4}, "structure": {"cell": {"a": 3.952, "b": 6.223, "c": 6.892, "alpha": 81.24, "beta": 71.49, "gamma": 69.01}, "sites": [["Tc", "1a", 0, 0, 0], ["Cl", "2i", 0.3382, 0.4644, 0.6347], ["F", "1d", 0.5, 0, 0], ["F", "2i", 0.1482, 0.6833, 0.0351], ["F", "2i", 0.1679, 0.9742, 0.7209]], "relaxed_in": "r²SCAN+rVV10", "starting_structure": "a calculated one from the Alexandria database"}, "ground_state": {"method": "r²SCAN+rVV10", "program": "dft", "energy_above_hull_meV_per_atom": 31, "magnetic_order": "antiferromagnetic"}, "notes_on_the_results": {"notes": ["Every transition is moved up by 0.57 eV, which makes the least direct gap 1.01 eV, as in HSE06. That is also its band gap, to within 0.02 eV.", "The transition across r²SCAN+rVV10's least direct gap is weak: its Kane energy 2|p|²/m is 0.08 eV, as a mean over polarisations. No transition at that point up to 3.0 eV higher has a mean Kane energy of 1 eV. But absorption is strong just above that gap, so the transition across the least direct gap doesn't describe the edge.", "Some polarisation reaches 1 per μm at 1.01 eV, and at 1.09 eV all of them do, a spread of 0.09 eV. The first polarisation lies at 18° from b and the last at 12° from a, 87° apart.", "Up to 8 eV, the mean ε₂, smoothed by 0.1 eV, has 7 peaks, of which the lowest in energy and the most prominent are 9.9 at 1.2 eV, 1.5 at 3.0 eV, 2.1 at 4.8 eV and 3.6 at 5.7 eV.", "Light of 589 nm lies above the direct gap, so the index there is the real part of a complex one, which we haven't tested and which can change fast with the wavelength. The mean index doesn't rise from 656 nm to 486, where it is 1.58 and 1.58, so it has no Abbe number.", "Sunlight (AM1.5G) offers 48.3 mA/cm² above the band gap of 1.00 eV, of which a film 500 nm thick on a mirror, with no reflection at its front, absorbs 28.7. With only the radiative loss of a perfect absorber with that gap, a film's efficiency would be 18.4%. That is as uncertain as the absorption near the edge.", "The shift exceeds the gap that it corrects, so the strength of the absorption near the edge is uncertain. Where that absorption is strong, the index is uncertain too, even at long wavelengths. In a magnet one shift for all transitions is crude, and those within an ion's own shell, which colour many such crystals, are missing. Local fields would lower the index and the absorption most for light polarised perpendicular to its chains.", "The remaining notes are on the crystal's structure and ground state.", "Started from a learned potential's guess instead, DFT relaxes the crystal into another form, with space group P-1 and 18.49 Å³ per atom, which is 5 meV per atom lower."]}, "run_times": {"this_property": ["HSE06 single point with band energies, 2 runs (16 atoms, 36 k-points, bands at 7 k-points, spin-polarised): 49 to 52 s each on 16 vCPUs (Intel Xeon).", "PBEsol+U single point, 6 runs (16 atoms, 12 k-points, spin-polarised): 6 to 13 s each on 4 vCPUs (Intel Xeon), summing to 55 s.", "PBEsol+U search for the lowest filling of the orbitals (16 atoms, 12 k-points, spin-polarised, light settings): 36 s on 4 vCPUs (Intel Xeon).", "r²SCAN+rVV10 single point with independent-particle optics (16 atoms, 150 k-points, 75-point k-mesh for the optics, 133 bands, k·p interpolation between the k-points, spin-polarised): 74 s on 16 vCPUs (Intel Xeon).", "r²SCAN+rVV10 single point with independent-particle optics (16 atoms, 150 k-points, 1 k-point for the optics, 30 empty bands, spin-polarised): 19 s on 16 vCPUs (AMD EPYC).", "Together these used 58 vCPU-minutes."]}}